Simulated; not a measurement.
{"formula": "La2HfIr4Si3", "space_group": "P-4m2", "property": "plasma frequency and Fermi velocity", "method": {"name": "r²SCAN", "program": "The DFT code and BoltzTraP2 26.3.1", "known_error": "In our tests on 28 metals, its plasma frequencies missed the measured ones by 13% in the median and were mostly too high, most of all in the magnets Fe and FeSn, at 1.7 and 2.6 times the measured."}, "notes": ["BoltzTraP2 interpolated the bands from 126 irreducible k-points. The sums over the Fermi surface are at 300 K, without spin–orbit coupling. The plasma frequency is Drude's, unscreened. All electrons are taken to have one mean free path λ, which isn't calculated. Correlations that make electrons heavier are left out."], "values": {"plasma_frequency_eV": 3.19, "rms_fermi_velocity_1e5_m_per_s": 4.41, "resistivity_times_mean_free_path_1e-16_ohm_m2": 22.0, "lowest_plasma_frequency_eV": 2.41, "highest_plasma_frequency_eV": 3.52, "resistivity_times_mean_free_path_along_best_axis_1e-16_ohm_m2": 17.9, "resistivity_times_mean_free_path_along_worst_axis_1e-16_ohm_m2": 40.9}, "structure": {"cell": {"a": 4.17, "c": 10.667}, "sites": [["La", "2g", 0, 0.5, 0.2608], ["Hf", "1a", 0, 0, 0], ["Ir", "1c", 0.5, 0.5, 0.5], ["Ir", "1d", 0, 0, 0.5], ["Ir", "2g", 0, 0.5, 0.8519], ["Si", "1b", 0.5, 0.5, 0], ["Si", "2g", 0, 0.5, 0.6193]], "relaxed_in": "r²SCAN", "starting_structure": "a calculated one from the Alexandria database"}, "ground_state": {"method": "r²SCAN", "program": "dft", "energy_above_hull_meV_per_atom": 25, "magnetic_order": "none"}, "notes_on_the_results": {"notes": ["The plasma frequency is 3.52 eV in the ab plane and 2.41 along c, with a root mean square of 3.19. On their own k-mesh, these sums have 0.37 states per eV and atom at the Fermi level.", "The resistivity times λ is 17.9 × 10⁻¹⁶ Ω m² in the ab plane and 40.9 along c, with a harmonic mean of 22.0."]}, "run_times": {"this_property": ["r²SCAN single point with band energies (10 atoms, 256 k-points, bands at 50 k-points): 34 s on 4 vCPUs (AMD EPYC).", "r²SCAN single point with band energies, 2 runs (10 atoms, 256 k-points): 17 s (bands at 126 k-points) and 26 s (bands at 320 k-points) on 16 vCPUs (AMD EPYC).", "BoltzTraP2, band interpolation and Boltzmann transport, 2 runs (10 atoms, 5 bands): 3 s (126 irreducible k-points) and 4 s (50 irreducible k-points) on 4 vCPUs (AMD EPYC).", "Together these used 14 vCPU-minutes."]}}